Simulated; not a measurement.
{"formula": "RbSb", "space_group": "P2_1/c", "property": "electric field gradients and quadrupole couplings", "method": {"name": "r²SCAN+rVV10", "program": "dft", "known_error": "In our tests on 74 crystals, 83 quadrupole couplings of various elements lay typically 10% from the measured ones, and within 25% four times in five, though small ones can be far off."}, "notes": ["The gradients are for atoms at rest. Vzz is the tensor's principal value of largest size. A coupling is the size of eQVzz/h, for the isotope's tabulated quadrupole moment Q (Stone, IAEA, INDC(NDS)-0833, 2021). A site's number counts its element's sites in the structure's order.", "Spin–orbit coupling is left out, which can move the gradients at and beside Sb. In our tests it moved some heavy elements' by next to nothing, and Bi's in Bi₂Se₃ by over half.", "The remaining notes are on the crystal's structure and ground state.", "Without spin–orbit coupling, a narrow gap in r²SCAN+rVV10 of a compound of Sb, Te, Hg or Tl can be too wide as well as too narrow."], "structure": {"cell": {"a": 7.355, "b": 7.141, "c": 13.813, "beta": 114.13}, "sites": [["Rb", "4e", 0.2153, 0.0953, 0.3337], ["Rb", "4e", 0.2416, 0.6713, 0.5298], ["Sb", "4e", 0.3279, 0.172, 0.6282], ["Sb", "4e", 0.3279, 0.5948, 0.2843]], "relaxed_in": "r²SCAN+rVV10", "starting_structure": "a measured one from the Crystallography Open Database"}, "values": {"sites": {"Rb1": {"Vzz_1e21_V_per_m2": 2.42, "asymmetry": 0.71, "isotope": "87Rb", "quadrupole_coupling_size_MHz": 7.82, "highest_NQR_line_MHz": 4.22}, "Rb2": {"Vzz_1e21_V_per_m2": 4.69, "asymmetry": 0.34, "isotope": "87Rb", "quadrupole_coupling_size_MHz": 15.1, "highest_NQR_line_MHz": 7.71}, "Sb1": {"Vzz_1e21_V_per_m2": -42.0, "asymmetry": 0.47, "Vzz_axis": "at 85° to its shortest bond (to Sb)", "isotope": "121Sb", "quadrupole_coupling_size_MHz": 551, "highest_NQR_line_MHz": 159}, "Sb2": {"Vzz_1e21_V_per_m2": -43.3, "asymmetry": 0.52, "Vzz_axis": "at 87° to its shortest bond (to Sb)", "isotope": "121Sb", "quadrupole_coupling_size_MHz": 569, "highest_NQR_line_MHz": 163}}}, "ground_state": {"method": "r²SCAN+rVV10", "program": "dft", "energy_above_hull_meV_per_atom": 0, "magnetic_order": "none"}, "notes_on_the_results": {"notes": ["By Löwdin's projections, Sb1's p orbital along the axis of Vzz holds 1.69 electrons, and the two across it 1.09 each on average; Sb2's p orbital along the axis of Vzz holds 1.71 electrons, and the two across it 1.09 each on average. These counts move charge from anions to cations, so they compare only between sites with like neighbours, and to about 0.03 electron. In our tests such counts followed large changes of a gradient, but not always those of about 10%."]}, "run_times": {"this_property": ["r²SCAN+rVV10 single point with electric field gradients (16 atoms, 60 k-points): 16 s on 16 vCPUs (AMD EPYC).", "r²SCAN+rVV10 single point (16 atoms, 60 k-points): 21 s on 16 vCPUs (AMD EPYC).", "Together these used 9.9 vCPU-minutes."]}}